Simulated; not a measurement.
{"formula": "ZrRhZn4", "space_group": "F-43m", "property": "plasma frequency and Fermi velocity", "method": {"name": "r²SCAN", "program": "The DFT code and BoltzTraP2 26.3.1", "known_error": "In our tests on 28 metals, its plasma frequencies missed the measured ones by 13% in the median and were mostly too high, most of all in the magnets Fe and FeSn, at 1.7 and 2.6 times the measured."}, "notes": ["BoltzTraP2 interpolated the bands from 84 irreducible k-points. The sums over the Fermi surface are at 300 K, without spin–orbit coupling. The plasma frequency is Drude's, unscreened. All electrons are taken to have one mean free path λ, which isn't calculated. Correlations that make electrons heavier are left out.", "These are the figures of the magnetic order that is given, and can change much with that order.", "The remaining notes are on the crystal's structure and ground state.", "r²SCAN can give a metal moments that are too large, or that the real one lacks, and can choose the wrong order."], "structure": {"cell": {"a": 7.057}, "sites": [["Zr", "4a", 0, 0, 0], ["Rh", "4c", 0.25, 0.25, 0.25], ["Zn", "16e", 0.6247, 0.6247, 0.6247]], "relaxed_in": "r²SCAN", "starting_structure": "a calculated one from the Alexandria database"}, "values": {"plasma_frequency_eV": 1.75, "rms_fermi_velocity_1e5_m_per_s": 1.25, "resistivity_times_mean_free_path_1e-16_ohm_m2": 21.6, "spin_polarisation_of_current_percent": 100}, "ground_state": {"method": "r²SCAN", "program": "dft", "energy_above_hull_meV_per_atom": 62, "magnetic_order": "ferromagnetic"}, "notes_on_the_results": {"notes": ["The mean plasma frequency is 1.75 eV for the majority spin and 0.01 eV for the minority spin, which add in squares. In these sums the two spins have 1.11 and 0.00 states per eV and atom. With one relaxation time, the current's spin polarisation is 100%, in favour of the majority spin."]}, "run_times": {"this_property": ["r²SCAN single point with band energies, 2 runs (6 atoms, 1,024 k-points, spin-polarised): 16 s (bands at 45 k-points) and 43 s (bands at 84 k-points) on 4 vCPUs.", "r²SCAN single point with band energies (6 atoms, 1,024 k-points, bands at 320 k-points, spin-polarised): 22 s on 16 vCPUs (AMD EPYC).", "BoltzTraP2, band interpolation and Boltzmann transport, 2 runs (6 atoms): 5 s (6 bands, 45 irreducible k-points) and 6 s (5 bands, 84 irreducible k-points) on 4 vCPUs (Intel Xeon).", "Together these used 11 vCPU-minutes."]}}